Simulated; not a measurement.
{"formula": "K2ZnHfO4", "space_group": "I-4", "property": "relaxed structure and formation energy", "method": {"name": "r²SCAN", "program": "dft", "known_error": "On oxides and halides in our tests, it missed measured formation enthalpies by 0.07 eV per atom and volumes by 1% on average. Its competing phases and elements may have used any of our builds. Put on one zero, their energies agreed within 0.13 meV per atom in nine of ten, but about one magnetic run in fifty ended in another state."}, "notes": ["A learned potential took the relaxation's first steps, and DFT finished it. No distortion of lower symmetry was looked for, except any that an order of spins or orbitals brings, so the crystal may be unstable against one.", "The values with spin–orbit coupling rest on a further run, with no atom moved. All the others leave it out.", "The hull is built from a list of measured and predicted phases of these elements, in the same method. Most of those were relaxed by a learned potential and then loosely by DFT, which in a few left the potential's cell as it was.", "In our tests the cohesive energies of 22 transition metals missed by 0.4 eV per atom on average, and a compound carries its elements' errors in proportion.", "A label such as K1 counts that element's sites, in the structure's order.", "The formation energy is relative to bcc K, hcp Zn, hcp Hf and O₂ molecules.", "Our list of phases has no other structure of this formula, so none was compared.", "The gap in r²SCAN is typically 20 to 30% too narrow, by our tests."], "values": {"formation_energy_eV_per_atom": -2.395, "energy_above_hull_meV_per_atom": 55, "cohesive_energy_eV_per_atom": 5.01, "band_gap_eV": 3.59, "gap_is_direct": false, "least_direct_gap_eV": 4.14, "density_g_per_cm3": 4.72, "volume_Å3_per_atom": 16.98, "magnetic_order": "none", "formation_energy_with_spin_orbit_eV_per_atom": -2.395, "band_gap_with_spin_orbit_eV": 3.55, "least_direct_gap_with_spin_orbit_eV": 4.13, "dimensions_of_bonding": 3, "is_polar": false, "nearest_neighbours_Å": {"Hf–O": 1.95, "Zn–O": 1.97, "K–O": 2.67}, "neighbours": {"K1": "8 O (4 at 2.67 and 4 at 3.51 Å) [4 more O at 4.12 Å]", "K2": "8 O (4 at 2.75 and 4 at 3.40 Å)", "Zn": "4 O at 1.97 Å [ZnO₄ tetrahedron, angles 104 to 121°]", "Hf": "4 O at 1.95 Å [HfO₄ tetrahedron, angles 107 to 115°]", "O": "1 Hf at 1.95 Å, 1 Zn at 1.97 Å (Hf–O–Zn 129°) and 4 K (2 at 2.67 to 2.75 and 2 at 3.40 to 3.51 Å)"}, "shortest_distances_of_other_pairs_Å": {"K–K": 3.53, "K–Zn": 3.53, "K–Hf": 3.53, "Zn–Hf": 3.53}, "lowest_mixture_of_other_formulas": [{"formula": "K2HfO3", "space_group": "P6_3/mcm", "share_of_atoms": 0.75, "formation_energy_eV_per_atom": -2.722, "structure_is_from": "the Materials Project"}, {"formula": "ZnO", "space_group": "P6_3mc", "share_of_atoms": 0.25, "formation_energy_eV_per_atom": -1.636, "structure_is_from": "the Materials Project"}], "energy_above_that_mixture_meV_per_atom": 55}, "structure": {"cell": {"a": 5.806, "c": 8.06}, "sites": [["K", "2a", 0, 0, 0], ["K", "2c", 0, 0.5, 0.25], ["Zn", "2b", 0, 0, 0.5], ["Hf", "2d", 0, 0.5, 0.75], ["O", "8g", 0.1454, 0.257, 0.6194]], "relaxed_in": "r²SCAN", "before_relaxation": {"source": "a calculated one from the Alexandria database", "space_group": "I-4", "cell": {"a": 5.83, "c": 8.393}, "sites": [["K", "2a", 0, 0, 0], ["K", "2c", 0, 0.5, 0.25], ["Zn", "2b", 0, 0, 0.5], ["Hf", "2d", 0, 0.5, 0.75], ["O", "8g", 0.1431, 0.257, 0.6222]]}}, "notes_on_the_results": {"notes": ["Through its 4 O, Zn shares corners with 4 Hf. Through its 4 O, Hf shares corners with 4 Zn. That count leaves out K.", "No moments survive from a start with parallel spins.", "The band gap is indirect, from the zone-boundary point k = (0.5, 0.5, 0.5) to Γ. The least direct gap lies at Γ. Here k is in the reciprocal axes of the conventional cell."]}, "run_times": {"relaxation_and_ground_state": ["The learned potential PET-MAD, first guess at the structure, which DFT may not use (8 atoms): 18 s on 4 vCPUs (AMD EPYC).", "r²SCAN single point, 3 runs (8 atoms): from 8 s (4×4×4 k-mesh) to 17 s (7×7×7 k-mesh) on 4 vCPUs (Intel Xeon), summing to 40 s.", "r²SCAN relaxation (8 atoms, 4×4×4 k-mesh, 5 steps): 16 s on 4 vCPUs (Intel Xeon).", "r²SCAN single point with band energies, 2 runs (8 atoms, 4×4×4 k-mesh): 9 s (bands at 22 k-points) and 17 s (bands at 76 k-points) on 4 vCPUs (Intel Xeon).", "r²SCAN+SOC single point with band energies (8 atoms, 4×4×4 k-mesh, bands at 11 k-points): 19 s on 4 vCPUs (Intel Xeon).", "Together these used 7.9 vCPU-minutes."]}}